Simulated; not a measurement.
{"formula": "NaLiY2F8", "space_group": "Cmcm", "property": "Seebeck coefficient against doping and temperature", "of": {"carriers": "holes"}, "method": {"name": "Boltzmann equation at a constant relaxation time, on r²SCAN's bands with spin–orbit coupling", "program": "The DFT code and BoltzTraP2 26.3.1", "known_error": "In our only tests with gaps over 1 eV in r²SCAN, on three oxides and TiCoSb, whose gaps reach 2.2 eV, it fell short of all 14 measured coefficients, typically by a third."}, "notes": ["BoltzTraP2 interpolated the bands from 67 k-points that symmetry leaves distinct, and misses further points near the edges by about 2 meV.", "Each mass is that of one parabolic band with as many holes and the same conductivity or Seebeck coefficient.", "The values without an axis are for grains of all orientations side by side.", "While one sign of carrier conducts, the coefficient depends on how the relaxation time changes with energy, and not on its length. The second set of values has scattering in proportion to the density of states, which in doped crystals missed measurements by more, nearly always falling short, and sometimes had the wrong sign.", "Doping only moves the Fermi level in the static crystal's bands, which is crude at 10²¹ per cm³. Phonon drag and polarons are left out, and whether the crystal can be so doped or so heated isn't calculated.", "The remaining notes are on the crystal's structure and ground state.", "The gap of a halide in r²SCAN is typically 25 to 35% too narrow, by our tests."], "caution": "Some of these results are doubtful; see the notes after them.", "structure": {"cell": {"a": 10.447, "b": 8.275, "c": 7.017}, "sites": [["Na", "4c", 0, 0.3388, 0.25], ["Li", "4a", 0, 0, 0], ["Y", "8g", 0.1864, 0.7358, 0.25], ["F", "4c", 0, 0.6067, 0.25], ["F", "4c", 0, 0.913, 0.25], ["F", "8g", 0.2175, 0.4712, 0.25], ["F", "16h", 0.1371, 0.1996, 0.0514]], "relaxed_in": "r²SCAN", "starting_structure": "a measured one from the Crystallography Open Database"}, "values": {"net_doping_per_cm3": [1e+18, 1e+19, 1e+20, 1e+21], "seebeck_coefficient_microvolt_per_K": {"300 K": [741, 543, 348, 170], "600 K": [837, 638, 440, 246], "900 K": [886, 688, 489, 293]}, "seebeck_coefficient_with_scattering_by_density_of_states_microvolt_per_K": {"300 K": [633, 435, 240, 77], "600 K": [756, 558, 360, 170], "900 K": [820, 622, 424, 230]}, "seebeck_coefficient_by_axis_microvolt_per_K": {"a": {"300 K": [709, 511, 316, 141], "600 K": [817, 619, 421, 229], "900 K": [870, 672, 474, 278]}, "b": {"300 K": [797, 598, 401, 206], "600 K": [854, 656, 458, 259], "900 K": [890, 692, 494, 296]}, "c": {"300 K": [750, 552, 356, 169], "600 K": [846, 648, 450, 256], "900 K": [908, 710, 512, 317]}}, "conductivity_over_relaxation_time_1e18_per_ohm_m_s": {"300 K": [0.0043, 0.043, 0.42, 3.4], "600 K": [0.0023, 0.023, 0.23, 2.1], "900 K": [0.0016, 0.016, 0.16, 1.5]}, "conductivity_over_relaxation_time_by_axis_1e18_per_ohm_m_s": {"a": {"300 K": [0.007, 0.069, 0.66, 4.8], "600 K": [0.003, 0.03, 0.3, 2.7], "900 K": [0.0019, 0.019, 0.19, 1.8]}, "b": {"300 K": [0.0037, 0.037, 0.37, 3.7], "600 K": [0.0027, 0.026, 0.26, 2.5], "900 K": [0.0019, 0.019, 0.19, 1.8]}, "c": {"300 K": [0.0022, 0.022, 0.22, 1.8], "600 K": [0.0012, 0.012, 0.12, 1.1], "900 K": [0.0009, 0.009, 0.09, 0.87]}}, "fermi_level_below_the_valence_band_top_eV": {"300 K": [-0.16, -0.1, -0.04, 0.03], "600 K": [-0.4, -0.28, -0.16, -0.03], "900 K": [-0.65, -0.47, -0.3, -0.11]}, "conductivity_mass_in_electron_masses": {"300 K": [6.5, 6.6, 6.7, 8.2], "600 K": [12, 12, 12, 13], "900 K": [18, 18, 18, 19]}, "seebeck_mass_in_electron_masses": {"300 K": [6.8, 6.8, 6.9, 7.3], "600 K": [7.1, 7.1, 7.1, 7.1], "900 K": [7.0, 7.0, 7.0, 6.9]}, "highest_power_factor_over_relaxation_time_1e10_W_per_m_K2_s": {"300 K": 9.9, "600 K": 13, "900 K": 13}, "doping_at_that_power_factor_per_cm3": {"300 K": 1e+21, "600 K": 1e+21, "900 K": 1e+21}, "seebeck_coefficient_at_that_power_factor_microvolt_per_K": {"300 K": 170, "600 K": 246, "900 K": 293}, "gap_of_these_bands_eV": 8.22}, "ground_state": {"method": "r²SCAN", "program": "dft", "energy_above_hull_meV_per_atom": 15, "magnetic_order": "none"}, "notes_on_the_results": {"notes": ["The holes are so heavy that they may hop rather than move in bands, which the calculation assumes.", "The bands have a gap of 8.22 eV, against a gap of 8.23 eV without spin–orbit coupling.", "Within 0.3 eV of their top, the valence bands have maxima at Γ (one valley), at the zone-boundary point k = (0.5, 0.5, 0.5) (2 valleys, 0.07 eV lower), at Γ (one valley, 0.12 eV lower), at the zone-boundary point k = (0, 0, 0.5) (one valley, 0.15 eV lower) and further off at other points. Here k is in the reciprocal axes of the conventional cell. Valleys with a barrier of under 15 meV between them count as one.", "The highest power factor is sought among the dopings of 10¹⁷ to 10²¹ per cm³ that give the coefficient the carriers' own sign, and leave the Fermi level within 0.5 eV of the gap. At 300, 600 and 900 K it is still rising at one of those limits."]}, "run_times": {"this_property": ["r²SCAN+SOC single point with band energies, 3 runs (24 atoms, 36 k-points): from 13 s (bands at 4 k-points) to 41 s (bands at 59 k-points) on 16 vCPUs (AMD EPYC), summing to 79 s.", "BoltzTraP2, band interpolation and Boltzmann transport (24 atoms, 31 bands, 67 irreducible k-points): 11 s on 4 vCPUs (AMD EPYC).", "BoltzTraP2, band interpolation and search for valleys (24 atoms, 31 bands, 67 irreducible k-points): 4 s on 4 vCPUs (AMD EPYC).", "Together these used 22 vCPU-minutes."]}}